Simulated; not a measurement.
{"formula": "Rb2PbI2F2", "space_group": "I4/mmm", "property": "orbital make-up of the electronic states", "method": {"name": "r²SCAN+rVV10, with Löwdin's projections of the states", "program": "our DFT code", "known_error": "In our tests on 61 crystals, our DFT code and VASP agreed within 0.05 eV on a centre and 1 point on a share nine times in ten, but another choice of orbitals often changes a share by 10 to 60% of itself, and typically moves a centre by 0.1 eV, or by 0.3 for an early metal's d and 0.7 for a metal's p."}, "notes": ["Our DFT code projects the states on free atoms' orbitals, made orthogonal by Löwdin's method, and our own script averages over energy, so counts and shares are approximate.", "A shell's centre is the mean energy of the middle 80% of its filled states, over all its element's atoms, and its marks are the means around their 10% and 90% points. Its count includes its share of the bonds, so a formally empty shell has one too.", "What a shell has below the lowest energy that is counted, as in the 2s bands of N, O and F, is left out, so its count can be short.", "Energies are from the valence-band top, and states are counted down to −12 eV, or −17 for Rb 4p and Pb 6s. A shell may have gaps between its marks, so its centre is a mean and needn't be a level. Weight in a distant band can pull a mark far out, and the centre too.", "The shares of the highest filled and the lowest empty state are means over any states that are degenerate with them. Those within 0.3 eV can differ, since a flatter band nearby can outweigh that state.", "The rest of the states lies in shells that aren't named, such as most elements' outer s, or in no orbital, as between the atoms. Most metals' empty p shells aren't projected on, so their neighbours' counts and shares take in part of that weight.", "These states are calculated without spin–orbit coupling, which would split I 5p, Pb 6p and Rb 4p.", "The remaining notes are on the crystal's structure and ground state.", "Without spin–orbit coupling, the gap in r²SCAN+rVV10 of a halide of Tl or Pb is typically about 10% too narrow.", "With spin–orbit coupling a gap in r²SCAN+rVV10 is usually too narrow, so it needn't be nearer the real one than the gap without."], "structure": {"cell": {"a": 4.899, "c": 18.137}, "sites": [["Rb", "4e", 0, 0, 0.3858], ["Pb", "2a", 0, 0, 0], ["I", "4e", 0, 0, 0.1764], ["F", "4c", 0, 0.5, 0]], "relaxed_in": "r²SCAN+rVV10", "starting_structure": "a calculated one from the Alexandria database"}, "values": {"filled_shells": {"Rb 4p": {"electrons_per_atom": 6.0, "centre_eV": -10.03, "lower_mark_eV": -10.2, "upper_mark_eV": -9.9}, "Pb 6s": {"electrons_per_atom": 1.9, "centre_eV": -6.2, "lower_mark_eV": -8.2, "upper_mark_eV": -0.8}, "Pb 6p": {"electrons_per_atom": 1.0, "centre_eV": -3.63, "lower_mark_eV": -9.2, "upper_mark_eV": -1.3}, "I 5p": {"electrons_per_atom": 5.6, "centre_eV": -1.05, "lower_mark_eV": -2.0, "upper_mark_eV": -0.3}, "F 2p": {"electrons_per_atom": 5.7, "centre_eV": -3.79, "lower_mark_eV": -5.1, "upper_mark_eV": -2.9}}, "shares_within_0.3_eV_of_the_valence_band_top_percent": {"I 5p": 79, "Pb 6s": 12, "F 2p": 6, "Pb 6p": 1, "the rest": 1}, "shares_within_0.3_eV_of_the_conduction_band_bottom_percent": {"Pb 6p": 80, "I 5p": 3, "F 2p": 2, "the rest": 15}, "shares_of_the_highest_filled_state_percent": {"I 5p": 56, "Pb 6s": 23, "F 2p": 20, "the rest": 2}, "shares_of_the_lowest_empty_state_percent": {"Pb 6p": 84, "I 5p": 1, "the rest": 15}}, "ground_state": {"method": "r²SCAN+rVV10", "program": "our DFT code", "energy_above_hull_meV_per_atom": 48, "magnetic_order": "none"}, "notes_on_the_results": {"notes": ["The highest energy at which Rb 4p holds most of the states is −9.85 eV, and the next band begins 1.55 eV above that."]}, "run_times": {"this_property": ["Our DFT code, r²SCAN+rVV10 single point with density of states (7 atoms, 6×6×6 k-mesh, 12×12×12 k-mesh for the density of states): 17 s on 16 vCPUs (Intel Xeon)."]}}